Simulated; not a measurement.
{"material": "amorphous SiO₂/largely crystalline HfO₂ with an oxide layer of 75% Pb and 25% Th", "family": "dipole layers between amorphous silica and largely crystalline hafnia", "design": {"dopant": "Pb", "codopant": "Th", "share": 25}, "added_cations_1e14_per_cm2": {"Pb": 5.44, "Th": 1.81}, "method": "Learned potentials made this structure. NEP89 quenched the two films, and PET-MAD relaxed them, and then, with every mass set to 25 u, melted the middle of the stack at 5000 K, held it at 3200 K for 4.5 ps, cooled it to 1400 K in 9 ps and then to 100 K, and relaxed it. r²SCAN at 500 eV (PAW, Γ point, dipole correction) then relaxed it for up to 12 steps, towards 0.12 eV/Å. Atoms tagged 0 stayed where the potentials put them, and those tagged 2 moved as one body. The undoped stacks' and crystalline oxides' values were calculated beforehand in the DFT code, with the same PAW files. A threshold shift is the vacuum step of a blank, which is the same stack with a layer of HfO₂, less this stack's.", "check_against_measurements": "This method missed its check: for six elements, differences between mean shifts were 0.32 V off, where 0.25 was allowed and predicting no change gives 0.44. That supports a large change's direction, and not its size. The other quantities are unchecked. No measured shift was compared for Pb. No measured shift was compared for Th.", "limits": "There is no silicon channel, gate metal or fixed charge, and the layer was put at the interface by hand. The potentials have no explicit long-range electrostatics. PET-MAD's energies favour large dipoles more than r²SCAN's do, so it probably exaggerates differences between layers. The slab's free faces can set its gap. The melt's height is fixed by an assumed volume for each oxide, which the added thickness mostly repeats.", "note": "This is one small glass. Its step scatters from glass to glass by 0.6 to 1.2 V, depending on the layer, so only the mean of many is a prediction. A state's shares are as the DFT code divides it among the atoms, and another division would give other shares.", "zero_of_the_shifts": "The blank only adds HfO₂ to HfO₂, which should shift nothing, yet its vacuum step lies 0.26 ± 0.05 V from that of the stack with no layer, for an unknown cause. So the zero of these shifts is unsure by about that much, and those from the blank were mostly more negative than the measured ones.", "threshold_shift_of_all_cells_V": {"mean": -0.705, "standard_error": 0.078, "cells": 128, "mean_from_the_stack_with_no_layer": -0.44}, "r2SCAN": {"vacuum_step_hafnia_less_silica_eV": -0.005, "slab_gap_eV": 3.233, "highest_filled_state_shares": {"O": 0.8, "Si": 0.02, "Hf": 0.01, "Th": 0.0, "Pb": 0.16}, "lowest_empty_state_shares": {"O": 0.52, "Si": 0.44, "Hf": 0.0, "Th": 0.0, "Pb": 0.04}, "threshold_shift_V": -1.919, "largest_force_left_eV_per_angstrom": 0.119, "dopants": {"Pb": {"effective_coordination_number": 3.63, "oxygen_bond_angstrom": 2.358, "share_of_its_oxygens_on_Si": 0.53, "share_of_its_oxygens_on_Hf": 0.59}, "Th": {"effective_coordination_number": 5.46, "oxygen_bond_angstrom": 2.319, "share_of_its_oxygens_on_Si": 0.25, "share_of_its_oxygens_on_Hf": 0.75}}, "Si_O_Si_bridges": 40, "oxygens_on_one_Si": 15, "O_O_bonds": 0}, "structure_from_the_learned_potentials": {"cell_angstrom": [10.5, 10.5, 30.0], "elements": "O O O O O Si O Si O O O O Si O Si O Si O Si O O O O Si O Si Si Si O Si O O O Si O Si Si O Si Si O O Si O O Si O Si O O O O O O O Si Si O O O O Si O O O O O O Si O O Si O O O O Hf O Hf Hf Hf Hf O O O O O O O Hf O O O O O O Hf O Hf Hf O O O O O O Hf O O O O Hf O Hf O O O Hf O Hf O O O O Hf O O O O O Hf Hf Hf O O Hf Hf O O Hf O Hf Hf Hf O O Th O Pb Pb O Pb O Pb O Th Pb O Pb O O O", "tags": "111010001010100110011111111010010001111111010010001100111010000001000010112111222221212221211121221211112122112121212222221122122212111112112112111111111111111111", "positions_angstrom": [[4.31, 1.826, 10.29], [2.353, 7.75, 10.039], [6.187, 5.73, 12.222], [7.817, 4.798, 8.142], [0.054, 4.445, 12.392], [1.522, 1.25, 6.392], [5.402, 3.393, 7.886], [4.64, 0.647, 6.523], [7.498, 1.144, 15.222], [2.52, 8.545, 5.572], [4.232, 4.447, 9.962], [1.077, 5.396, 6.872], [4.464, 0.418, 9.584], [9.558, 6.74, 8.104], [8.636, 4.002, 6.986], [1.333, 8.766, 12.307], [2.477, 7.784, 11.698], [3.071, 0.876, 6.278], [10.462, 2.067, 8.745], [4.011, 8.253, 11.948], [2.339, 2.748, 16.833], [7.523, 6.671, 9.959], [4.429, 0.907, 15.225], [9.171, 4.859, 11.72], [10.02, 7.758, 17.291], [2.829, 3.873, 15.774], [5.318, 9.19, 11.839], [1.106, 8.886, 6.289], [8.67, 6.351, 12.232], [4.436, 5.568, 5.89], [0.708, 10.421, 5.829], [10.255, 1.998, 10.246], [4.964, 9.688, 5.889], [10.241, 6.297, 6.684], [1.336, 2.779, 5.786], [0.6, 8.726, 16.518], [6.558, 4.188, 12.693], [0.788, 8.284, 14.909], [4.071, 10.13, 14.318], [1.046, 9.439, 13.78], [5.348, 3.265, 12.148], [9.532, 5.017, 10.122], [2.011, 4.146, 6.418], [2.476, 10.245, 14.003], [1.316, 8.785, 7.916], [4.153, 4.334, 8.37], [2.697, 3.355, 11.679], [5.995, 3.208, 6.361], [0.04, 7.7, 5.906], [4.352, 5.691, 7.511], [2.28, 6.306, 12.234], [2.046, 8.515, 17.231], [7.597, 3.036, 6.255], [9.241, 5.176, 6.017], [3.004, 10.212, 9.471], [4.149, 3.2, 11.091], [7.228, 6.814, 11.581], [9.753, 3.099, 7.727], [6.667, 8.276, 11.958], [5.626, 4.54, 5.496], [3.855, 8.33, 7.81], [4.02, 8.399, 6.181], [4.667, 7.1, 5.445], [5.421, 1.825, 5.757], [1.115, 1.322, 7.937], [5.446, 9.939, 10.406], [2.792, 3.655, 7.772], [5.012, 0.698, 8.107], [2.661, 8.774, 8.833], [3.067, 4.83, 5.376], [7.938, 3.836, 11.88], [8.626, 5.834, 9.072], [7.454, 8.182, 18.773], [4.484, 0.068, 18.663], [2.278, 2.022, 24.622], [0.835, 2.618, 19.475], [4.2, 9.561, 20.459], [5.934, 2.409, 17.239], [7.528, 8.42, 24.195], [2.276, 5.833, 23.1], [0.528, 8.421, 24.198], [0.528, 3.169, 24.197], [7.528, 6.946, 22.807], [9.26, 0.351, 21.003], [0.527, 9.671, 22.613], [0.256, 0.132, 18.959], [0.528, 1.698, 22.808], [5.779, 7.274, 24.621], [0.528, 4.421, 22.615], [5.784, 6.892, 19.212], [9.276, 9.714, 24.569], [10.347, 0.019, 13.8], [2.276, 5.155, 20.773], [9.942, 2.78, 14.603], [9.277, 2.022, 24.621], [7.657, 2.985, 18.974], [4.028, 8.419, 24.198], [7.527, 1.697, 22.807], [5.842, 1.735, 19.181], [5.777, 5.833, 23.099], [7.582, 5.665, 18.929], [9.25, 3.111, 20.802], [5.806, 5.617, 20.963], [5.871, 8.349, 20.716], [2.277, 7.273, 24.624], [9.151, 8.352, 20.626], [5.777, 0.584, 23.097], [9.278, 7.272, 24.623], [5.766, 0.4, 20.95], [3.786, 7.852, 19.539], [4.026, 4.419, 22.616], [0.41, 9.471, 20.54], [7.527, 9.67, 22.611], [9.457, 1.107, 15.454], [4.026, 9.669, 22.614], [0.239, 10.303, 16.43], [2.275, 9.714, 24.572], [2.277, 0.584, 23.098], [0.528, 6.947, 22.808], [9.278, 0.585, 23.096], [5.778, 2.023, 24.622], [5.777, 4.465, 24.574], [9.445, 2.079, 17.287], [9.272, 5.668, 20.951], [7.528, 3.169, 24.198], [4.028, 1.697, 22.808], [5.311, 7.244, 17.242], [4.027, 6.946, 22.811], [7.525, 4.42, 22.614], [2.275, 4.464, 24.574], [7.579, 4.33, 20.517], [9.278, 5.834, 23.099], [7.512, 9.515, 20.425], [0.84, 7.722, 19.738], [7.533, 0.471, 19.015], [5.812, 2.311, 15.304], [4.164, 4.224, 20.461], [9.277, 4.463, 24.571], [2.319, 10.431, 20.77], [9.335, 1.66, 19.315], [5.778, 9.715, 24.571], [0.379, 4.331, 20.441], [9.291, 7.02, 19.079], [4.028, 3.169, 24.199], [4.334, 5.338, 18.854], [2.59, 5.427, 16.332], [2.293, 6.581, 18.395], [1.937, 3.779, 14.419], [8.059, 3.893, 17.029], [0.14, 4.964, 14.681], [0.116, 5.365, 18.726], [1.646, 5.024, 10.619], [3.781, 2.504, 19.465], [4.558, 6.435, 15.257], [5.899, 3.109, 20.691], [2.226, 1.214, 18.321], [5.964, 9.392, 16.865], [5.066, 10.294, 12.992], [0.98, 2.149, 12.867], [4.385, 3.788, 15.402], [6.742, 3.883, 14.241], [4.484, 8.794, 15.099]]}, "structure_after_r2SCAN": {"cell_angstrom": [10.5, 10.5, 30.0], "elements": "O O O O O Si O Si O O O O Si O Si O Si O Si O O O O Si O Si Si Si O Si O O O Si O Si Si O Si Si O O Si O O Si O Si O O O O O O O Si Si O O O O Si O O O O O O Si O O Si O O O O Hf O Hf Hf Hf Hf O O O O O O O Hf O O O O O O Hf O Hf Hf O O O O O O Hf O O O O Hf O Hf O O O Hf O Hf O O O O Hf O O O O O Hf Hf Hf O O Hf Hf O O Hf O Hf Hf Hf O O Th O Pb Pb O Pb O Pb O Th Pb O Pb O O O", "tags": "111010001010100110011111111010010001111111010010001100111010000001000010112111222221212221211121221211112122112121212222221122122212111112112112111111111111111111", "positions_angstrom": [[4.161, 1.882, 10.256], [2.354, 7.82, 10.095], [6.3, 5.683, 12.259], [7.817, 4.798, 8.142], [0.19, 4.546, 12.412], [1.522, 1.25, 6.392], [5.402, 3.393, 7.886], [4.64, 0.647, 6.523], [7.842, 1.221, 15.458], [2.52, 8.545, 5.572], [4.3, 4.475, 9.949], [1.077, 5.396, 6.872], [4.448, 0.465, 9.598], [9.558, 6.74, 8.104], [8.636, 4.002, 6.986], [1.558, 8.992, 12.44], [2.553, 7.906, 11.756], [3.071, 0.876, 6.278], [10.462, 2.067, 8.745], [4.119, 8.287, 11.921], [2.669, 2.899, 17.027], [7.526, 6.652, 9.959], [4.855, 0.914, 15.407], [9.306, 4.917, 11.719], [10.418, 7.609, 17.468], [3.144, 4.02, 15.958], [5.418, 9.232, 11.869], [1.106, 8.886, 6.289], [8.759, 6.399, 12.209], [4.436, 5.568, 5.89], [0.708, 10.421, 5.829], [10.266, 1.993, 10.245], [4.964, 9.688, 5.889], [10.241, 6.297, 6.684], [1.336, 2.779, 5.786], [0.822, 8.719, 16.678], [6.718, 4.126, 12.668], [1.022, 8.349, 15.042], [4.472, 10.111, 14.536], [1.386, 9.537, 13.984], [5.608, 3.179, 11.97], [9.603, 5.065, 10.105], [2.011, 4.146, 6.418], [2.868, 10.168, 14.298], [1.316, 8.785, 7.916], [4.153, 4.334, 8.37], [2.943, 3.564, 11.897], [5.995, 3.208, 6.361], [0.04, 7.7, 5.906], [4.352, 5.691, 7.511], [2.257, 6.46, 12.322], [2.316, 8.657, 17.33], [7.597, 3.036, 6.255], [9.241, 5.176, 6.017], [3.017, 10.218, 9.446], [4.266, 3.248, 11.104], [7.288, 6.8, 11.59], [9.753, 3.099, 7.727], [6.743, 8.277, 11.922], [5.626, 4.54, 5.496], [3.855, 8.33, 7.81], [4.02, 8.399, 6.181], [4.667, 7.1, 5.445], [5.421, 1.825, 5.757], [1.115, 1.322, 7.937], [5.466, 10.064, 10.468], [2.792, 3.655, 7.772], [5.012, 0.698, 8.107], [2.661, 8.774, 8.833], [3.067, 4.83, 5.376], [8.123, 3.848, 11.882], [8.626, 5.834, 9.072], [7.954, 8.354, 19.038], [5.01, 0.255, 18.924], [2.813, 2.188, 24.882], [1.356, 2.797, 19.722], [4.726, 9.73, 20.717], [6.387, 2.594, 17.466], [8.062, 8.586, 24.455], [2.811, 5.999, 23.36], [1.062, 8.587, 24.457], [1.062, 3.335, 24.457], [8.062, 7.112, 23.067], [9.8, 0.531, 21.234], [1.061, 9.837, 22.872], [0.816, 0.327, 19.162], [1.063, 1.864, 23.067], [6.313, 7.441, 24.881], [1.063, 4.587, 22.874], [6.275, 7.068, 19.478], [9.81, 9.88, 24.828], [10.794, 0.224, 14.066], [2.806, 5.334, 21.062], [10.228, 2.91, 14.708], [9.811, 2.188, 24.881], [8.153, 3.146, 19.219], [4.563, 8.585, 24.458], [8.061, 1.863, 23.067], [6.368, 1.906, 19.446], [6.311, 5.999, 23.359], [8.091, 5.812, 19.186], [9.765, 3.271, 21.026], [6.325, 5.792, 21.213], [6.378, 8.516, 20.984], [2.812, 7.439, 24.883], [9.676, 8.533, 20.876], [6.311, 0.75, 23.356], [9.812, 7.439, 24.882], [6.292, 0.573, 21.201], [4.301, 8.074, 19.702], [4.56, 4.585, 22.876], [0.927, 9.675, 20.774], [8.061, 9.836, 22.871], [9.773, 1.236, 15.702], [4.56, 9.835, 22.874], [0.094, 10.159, 16.67], [2.809, 9.88, 24.831], [2.811, 0.75, 23.358], [1.062, 7.114, 23.068], [9.812, 0.751, 23.356], [6.312, 2.19, 24.882], [6.311, 4.631, 24.833], [9.879, 2.268, 17.478], [9.798, 5.831, 21.206], [8.062, 3.335, 24.457], [4.562, 1.863, 23.068], [5.872, 7.366, 17.474], [4.562, 7.112, 23.071], [8.06, 4.586, 22.874], [2.809, 4.63, 24.834], [8.098, 4.484, 20.78], [9.812, 6.0, 23.358], [8.031, 9.683, 20.686], [1.333, 7.948, 19.92], [8.058, 0.642, 19.269], [6.144, 2.392, 15.529], [4.684, 4.429, 20.727], [9.811, 4.629, 24.83], [2.846, 10.617, 21.021], [9.858, 1.832, 19.534], [6.312, 9.881, 24.83], [0.922, 4.488, 20.722], [9.79, 7.143, 19.374], [4.562, 3.335, 24.458], [4.817, 5.535, 19.114], [3.063, 5.576, 16.549], [2.76, 6.793, 18.582], [2.215, 3.965, 14.624], [8.429, 4.047, 17.264], [0.395, 5.119, 14.737], [0.702, 5.531, 19.034], [1.777, 5.09, 10.74], [4.31, 2.718, 19.711], [5.103, 6.494, 15.548], [6.415, 3.283, 20.948], [2.789, 1.445, 18.632], [6.537, 9.506, 17.1], [5.288, 10.26, 13.099], [1.162, 2.266, 13.036], [4.684, 3.806, 15.549], [6.918, 3.795, 14.206], [5.006, 8.813, 15.303]]}, "run_times": ["melt and quench of 2 cells with the learned potential PET-MAD, 64 runs (162 atoms): 2,107 to 6,017 s each on 4 vCPUs (AMD EPYC, Intel Xeon).", "r²SCAN relaxation, 128 runs (162 atoms): 150 to 1,161 s each on 16 vCPUs (AMD EPYC, Intel Xeon).", "HSE06 single point, 4 runs (162 atoms): 513 to 1,019 s each on 16 vCPUs (AMD EPYC, Intel Xeon)."]}